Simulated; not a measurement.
{"title": "On ZnF₂(110) with one added ZnF₂ unit, one Zn atom takes 2 HCOO in exchange for the surface's halide", "sort": "ligand exchange", "process": "A model of a step in thermal atomic layer etching. Materials and reagents are varied systematically, so this pair needn't be a known or workable etch.", "surface": "ZnF₂(110) with one added ZnF₂ unit. The reacting atom is the added Zn. It starts with 5 F as neighbours, of which no F is terminal.", "notation": "Each energy is that of its equation's right side less the left, so it's negative where energy is released. What isn't in square brackets is a gas.", "series": [{"series": "On fluorides and fluorinated surfaces, a metal atom takes 2 HCOO in exchange for the surface's halide", "what_changes": "the surface", "here": "ZnF₂(110) with one added ZnF₂ unit"}, {"series": "On ZnF₂(110) with one added ZnF₂ unit, one Zn atom takes 2 of an anionic ligand in exchange for the surface's halide", "what_changes": "the ligand", "here": "HCOO"}, {"series": "On ZnF₂(110) with one added ZnF₂ unit, one Zn atom takes one HCOO after another", "what_changes": "their number", "here": 2}, {"series": "On fluorides and fluorinated surfaces, a metal atom takes as many HCOO as its valence", "what_changes": "the surface", "here": "ZnF₂(110) with one added ZnF₂ unit"}], "method": {"slab": "The slab was cut from the crystal, at r²SCAN+rVV10's lattice, as a stoichiometric and nonpolar one whose ending the learned potential PET-MAD chose. Both its sides were relaxed in r²SCAN+rVV10 before its lowest atoms were held. One formula unit was then put on top, in the lowest place that the potential found, as a model of a rough surface. For this record DFT relaxed all but the 40 held atoms of the slab's 147 (Zn₄₉F₉₈), in a periodic cell of 13.24 by 14.13 Å at 62° (1.65 nm²) that is 30 Å high.", "dft": "Plane-wave PAW DFT in our DFT code, with a cutoff of 570 eV (around which the plane waves fade out), the Γ point alone, Gaussian smearing of 0.02 eV and a dipole correction. Each gas is one molecule in a box, at the same cutoff. Structures were converged on r²SCAN+rVV10's own forces, to 0.03 eV/Å unless a doubt says otherwise, by our optimiser, in which a learned potential only chooses the next point. Each energy is then a single point with a search for lower electronic states, magnetic ones included. The values in HSE06-D3(BJ), rev-vdW-DF2, RPBE and ωB97M-V are such single points on r²SCAN+rVV10's structures, and not those methods' own minima or saddles. RPBE has no dispersion term, so can put a state that dispersion binds, as it does a large adsorbed molecule, far too high.", "search": "Each changed surface was searched with the potential PET-MAD-S 1.6, learned from r²SCAN without spin, with D3(BJ) added, in 144 to 528 relaxations from random starts, short hot dynamics, ligands placed anew and hops of anions. Only forms in which every ligand is whole and bonded to the reacting atom, and no other metal atom has moved by over 1.6 Å, were counted. Those counts include a deeper search, from new starts and with more moves of anions, for the surface with 2 HCOO on its Zn atom and 2 F fewer and the surface without its Zn atom and 2 F. The vacancy was also searched without the limit on moves, which gained 0.1 eV at most. Molecules' shapes and spins were searched with the learned potential OrbMol-v2. DFT relaxed the lowest one or few of each, and its own lowest is given. A lower form may exist.", "crystal": "The bulk crystal is ZnF₂ in the space group P4_2/mnm, relaxed in r²SCAN+rVV10, with a 5×5×7 mesh of k-points."}, "known_errors": ["This sort missed our check against the temperatures at which chlorosilanes and TiCl₄ begin to etch fluoride powders, which tests only an order. Over 17 cases, the energy of an atom's whole removal from one flat face in r²SCAN+rVV10 put 28 of 38 like pairs (74%) in the measured order, where the mark was 75% and chance gives 50%. Those cases rest on seven slabs, and no other ligand or sort of surface was tested.", "A search with twice the effort and another seed led DFT to a form of one of the changed surfaces over 0.1 eV lower in 11 of 46 repeated cases (by up to 1.33 eV). Those repeats were made without any deeper search. On halides, slabs with 1.5 to 2.1 times the atoms changed 12 cases' energies by 0.076 eV on average (2.1% of their mean size), and by at most 0.22. VASP, on the same structures and where it found the same total moments, changed 26 cases' energies by 0.035 eV on average (1.3% of their mean size), and by at most 0.18. A finer k-mesh changed 24 cases' energies by 0.007 eV on average (0.2% of their mean size), and by at most 0.08.", "With two or more ligands on the atom, one search alone can miss a far lower form. ", "Molecules and crystals passed our check of the changes between like cases, against measured or tabulated enthalpies, which include the vibrations that these energies lack. r²SCAN+rVV10's mean errors, with their shares of the enthalpies' mean size, were 0.17 eV (5%) for 19 sublimations of halides, 0.10 eV (9%) for 13 gaseous dimers and adducts, 0.31 eV (33%) for 9 gas reactions that each exchange two to four F for Cl (half of it from InF₃ alone) and 0.33 eV (35%) for 4 reactions that form gaseous acetylacetonates. In the first two groups its values mostly lie above the enthalpies. On r²SCAN+rVV10's structures the four shares were 4, 8, 50 and 52% in HSE06-D3(BJ); 11, 10, 39 and 46% in rev-vdW-DF2; 43, 42, 41 and 53% in RPBE; 4, 5, 35 and 24% in ωB97M-V.", "Energies are electronic ones, extrapolated to no smearing, with no zero-point, thermal or entropy terms and no spin–orbit coupling. They hold for this slab and coverage, and the slab's size wasn't varied for this case.", "These are differences between minima. No barrier was calculated, nor any decomposition of the ligands, and each gas is the one written molecule, though some would condense or form larger ones."], "values": [{"quantity": "energy to take up the last ligand from its acid", "definition": "[the surface with 1 HCOO on its Zn atom and 1 F fewer] + HCOOH → [the surface with 2 HCOO on its Zn atom and 2 F fewer] + HF", "eV": {"r²SCAN+rVV10": -0.54, "HSE06-D3(BJ)": -0.48, "rev-vdW-DF2": -0.42, "RPBE": 0.06, "ωB97M-V": -0.53}, "agreement": "The 4 methods with dispersion agree on the sign, and span 0.12 eV, or 22% of r²SCAN+rVV10's value. RPBE, without dispersion, has the opposite sign to r²SCAN+rVV10."}, {"quantity": "energy for the atom to leave with its ligands", "definition": "[the surface with 2 HCOO on its Zn atom and 2 F fewer] → [the surface without its Zn atom and 2 F] + Zn(HCOO)₂", "eV": {"r²SCAN+rVV10": 3.18, "HSE06-D3(BJ)": 2.75, "rev-vdW-DF2": 2.44, "RPBE": 0.76, "ωB97M-V": 3.03}, "agreement": "The 4 methods with dispersion agree on the sign, and span 0.74 eV, or 23% of r²SCAN+rVV10's value. RPBE, without dispersion, has the same sign as r²SCAN+rVV10."}, {"quantity": "energy for the atom to leave as its plain halide", "definition": "[the starting surface] → [the surface without its Zn atom and 2 F] + ZnF₂", "eV": {"r²SCAN+rVV10": 2.56, "HSE06-D3(BJ)": 2.16, "rev-vdW-DF2": 1.79, "RPBE": 0.72, "ωB97M-V": 2.41}, "agreement": "The 4 methods with dispersion agree on the sign, and span 0.77 eV, or 30% of r²SCAN+rVV10's value. RPBE, without dispersion, has the same sign as r²SCAN+rVV10."}, {"quantity": "energy of the whole removal from this site", "definition": "[the starting surface] + 2 HCOOH → [the surface without its Zn atom and 2 F] + Zn(HCOO)₂ + 2 HF", "eV": {"r²SCAN+rVV10": 2.04, "HSE06-D3(BJ)": 1.65, "rev-vdW-DF2": 1.44, "RPBE": 0.55, "ωB97M-V": 1.89}, "agreement": "The 4 methods with dispersion agree on the sign, and span 0.60 eV, or 29% of r²SCAN+rVV10's value. RPBE, without dispersion, has the same sign as r²SCAN+rVV10."}, {"quantity": "energy of the whole removal from the bulk crystal", "definition": "[one Zn atom's share of the bulk crystal] + 2 HCOOH → Zn(HCOO)₂ + 2 HF", "eV": {"r²SCAN+rVV10": 2.33, "HSE06-D3(BJ)": 2.07, "rev-vdW-DF2": 1.83, "RPBE": 1.1, "ωB97M-V": 2.21}, "agreement": "The 4 methods with dispersion agree on the sign, and span 0.50 eV, or 21% of r²SCAN+rVV10's value. RPBE, without dispersion, has the same sign as r²SCAN+rVV10."}], "notes": ["With 2 HCOO, the Zn atom has moved 2.8 Å from its site."], "states": {"about": "All of these are r²SCAN+rVV10's, unless a key names another method. An atom's number is its place in the cell, and a bonded neighbour is any atom within about 1.3 times the sum of the covalent radii. A slab's gap and edges are those of the whole thin slab at its k-points, surface states and underside included, so they aren't the material's own. Where a molecule has no bound empty level, its LUMO is a state of its box. The dipole is the whole cell's, and is positive where its positive end is on top. Numbers differ from state to state. Positions are those of the reacting atom, its ligands and their bonded neighbours, or of the atoms around a vacancy, with the vacuum along +z.", "each": [{"state": "the starting surface", "formula": "Zn₄₉F₉₈", "bonded_neighbours_Å": {"Zn145": "F146 1.90, F147 1.90, F131 2.05, F130 2.05, F100 2.15"}, "bonds_that_tie_it_to_the_surface_Å": {"Zn145": [1.9, 1.9, 2.05, 2.05, 2.15]}, "bader_charges_e": {"Zn145": 1.5}, "gap_eV": {"r²SCAN+rVV10": 3.8, "HSE06-D3(BJ)": 5.57}, "band_edges_from_the_vacuum_eV": {"r²SCAN+rVV10": {"highest_filled": -8.2, "lowest_empty": -4.39}, "HSE06-D3(BJ)": {"highest_filled": -9.48, "lowest_empty": -3.92}}, "dipole_e_Å": 0.12, "positions_Å": "F100 11.35 7.80 13.61; F130 13.14 6.45 15.10; F131 13.14 9.15 15.11; Zn145 11.72 7.80 15.73; F146 10.47 6.38 15.80; F147 10.47 9.23 15.80"}, {"state": "the surface with 1 HCOO on its Zn atom and 1 F fewer", "formula": "Zn₄₉CHO₂F₉₇", "other_starts_relaxed_by_dft_lie_higher_by_eV": [0.19], "bonded_neighbours_Å": {"Zn144": "F146 1.86, F145 1.95, F130 2.12, O149 1.95"}, "bonds_that_tie_it_to_the_surface_Å": {"Zn144": [1.86, 1.95, 2.12]}, "ligands'_bonds_to_metal_atoms_Å": ["HCOO: O147–Zn22 2.06, O147–Zn24 2.14, O149–Zn144 1.95"], "rise_from_its_starting_place_Å": 0.37, "bader_charges_e": {"Zn144": 1.46, "O147": -1.28, "O149": -1.21, "sum over the ligands": -0.66}, "gap_eV": {"r²SCAN+rVV10": 3.83, "HSE06-D3(BJ)": 5.6}, "dipole_e_Å": 0.22}, {"state": "the surface with 2 HCOO on its Zn atom and 2 F fewer", "formula": "Zn₄₉C₂H₂O₄F₉₆", "other_starts_relaxed_by_dft_lie_higher_by_eV": [0.0, 0.22, 0.22, 0.31, 0.35], "bonded_neighbours_Å": {"Zn144": "F128 1.93, F129 2.09, F145 2.26, O146 1.96, O150 1.96"}, "bonds_that_tie_it_to_the_surface_Å": {"Zn144": [1.93, 2.09, 2.26]}, "ligands'_bonds_to_metal_atoms_Å": ["HCOO: O146–Zn43 2.08, O146–Zn144 1.96, O148–Zn44 2.02", "HCOO: O150–Zn144 1.96, O152–Zn20 2.08, O152–Zn22 2.15"], "rise_from_its_starting_place_Å": 0.3, "bader_charges_e": {"Zn144": 1.45, "O146": -1.25, "O148": -1.22, "O150": -1.21, "O152": -1.28, "sum over the ligands": -1.32}, "gap_eV": {"r²SCAN+rVV10": 3.83, "HSE06-D3(BJ)": 5.6}, "band_edges_from_the_vacuum_eV": {"r²SCAN+rVV10": {"highest_filled": -7.71, "lowest_empty": -3.87}, "HSE06-D3(BJ)": {"highest_filled": -8.99, "lowest_empty": -3.39}}, "dipole_e_Å": 0.57, "positions_Å": "Zn20 13.28 1.47 13.91; Zn22 13.34 4.68 13.72; Zn43 9.88 6.33 13.81; Zn44 9.98 9.35 13.94; F128 10.31 3.55 15.83; F129 13.07 6.13 15.14; Zn144 11.52 5.04 16.02; F145 11.31 4.78 13.79; O146 10.34 6.59 15.82; C147 10.40 7.74 16.41; O148 10.14 8.83 15.89; H149 10.68 7.72 17.47; O150 12.76 4.03 17.16; C151 13.26 3.13 16.46; O152 13.22 3.12 15.18; H153 13.77 2.29 16.96"}, {"state": "HCOOH", "formula": "CH₂O₂", "bonded_neighbours_Å": {"H1": "O2 0.97"}, "bader_charges_e": {"H1": 0.59, "O4": -1.21}}, {"state": "HF", "formula": "HF", "bonded_neighbours_Å": {"H1": "F2 0.92"}, "bader_charges_e": {"H1": 0.72, "F2": -0.72}}, {"state": "the surface without its Zn atom and 2 F", "formula": "Zn₄₈F₉₆", "bonded_neighbours_Å": {"F100": "Zn43 2.00, Zn44 2.00, Zn24 2.08", "F130": "Zn24 1.93, Zn22 1.93", "F131": "Zn24 1.93, Zn26 1.93", "Zn43": "F87 1.96, F100 2.00, F97 2.00, F120 2.00, F123 2.00", "Zn44": "F91 1.96, F103 2.00, F100 2.00, F123 2.00, F126 2.00"}, "gap_eV": {"r²SCAN+rVV10": 3.8, "HSE06-D3(BJ)": 5.56}, "dipole_e_Å": -0.01, "positions_Å": "Zn43 9.97 6.24 13.81; Zn44 9.97 9.36 13.81; F100 11.21 7.80 13.89; F130 13.21 6.24 15.13; F131 13.22 9.36 15.13"}, {"state": "Zn(HCOO)₂", "formula": "ZnC₂H₂O₄", "bonded_neighbours_Å": {"Zn1": "O8 2.02, O4 2.02, O6 2.02, O2 2.02, C3 2.31, C7 2.31"}, "bader_charges_e": {"Zn1": 1.33, "O2": -1.22, "O4": -1.22, "O6": -1.22, "O8": -1.22}, "homo_lumo_gap_eV": {"r²SCAN+rVV10": 6.13, "HSE06-D3(BJ)": 7.55}, "positions_Å": "Zn1 9.50 7.94 8.17; O2 10.70 7.51 6.61; C3 11.66 7.86 7.35; O4 11.46 8.25 8.53; H5 12.68 7.82 6.95; O6 8.02 6.97 9.14; C7 7.34 8.02 9.00; O8 7.82 9.03 8.42; H9 6.32 8.06 9.39"}, {"state": "ZnF₂", "formula": "ZnF₂", "bonded_neighbours_Å": {"Zn1": "F3 1.71, F2 1.71"}, "bader_charges_e": {"Zn1": 1.36, "F3": -0.68}}]}, "run_times": ["r²SCAN+rVV10 relaxation in our DFT code, with the learned potential PET-MAD choosing the steps, 11 runs (144 to 153 atoms): 62 to 168 s each on 16 vCPUs (AMD EPYC, AMD EPYC 9755, Intel Xeon, Intel Xeon Platinum 8488C).", "r²SCAN+rVV10 single point in our DFT code, with a search for lower electronic states, 11 runs (144 to 153 atoms): 62 to 249 s each on 16 vCPUs (AMD EPYC, AMD EPYC 9755, Intel Xeon, Intel Xeon 6975P-C).", "search for low forms with the learned potential PET-MAD and D3(BJ), 8 runs (144 to 153 atoms): 1,535 to 5,472 s each on 16 vCPUs (AMD EPYC, Intel Xeon).", "rev-vdW-DF2 single point in our DFT code, with a search for lower electronic states, 5 runs (144 to 153 atoms): 82 to 203 s each on 16 vCPUs (AMD EPYC, Intel Xeon, Intel Xeon 6975P-C).", "RPBE single point in our DFT code, with a search for lower electronic states, 5 runs (144 to 153 atoms): 43 to 118 s each on 16 vCPUs (AMD EPYC, Intel Xeon, Intel Xeon 6975P-C).", "HSE06-D3(BJ) single point in our DFT code, with a search for lower electronic states, 3 runs (144 to 147 atoms): 328 to 779 s each on 16 vCPUs (AMD EPYC, Intel Xeon).", "ωB97M-V single point in our DFT code, with a search for lower electronic states, 3 runs (144 to 147 atoms): 1,286 to 1,938 s each on 16 vCPUs (AMD EPYC, Intel Xeon).", "HSE06-D3(BJ) single point in our DFT code, with a search for lower electronic states, 2 runs (150 to 153 atoms): 19 to 29 s each on one H100.", "ωB97M-V single point in our DFT code, with a search for lower electronic states, 2 runs (150 to 153 atoms): 49 to 54 s each on one H100.", "search for a molecule's low forms with the learned potential OrbMol-v2, 4 runs (2 to 9 atoms): 10 to 30 s each on 8 vCPUs (AMD EPYC).", "r²SCAN+rVV10 relaxation of a molecule in our DFT code, with the learned potential OrbMol-v2 choosing the steps, 4 runs (2 to 9 atoms): 12 to 22 s each on 16 vCPUs (AMD EPYC).", "r²SCAN+rVV10 single point of a molecule in our DFT code, with a search for lower electronic states, 4 runs (2 to 9 atoms): 30 to 52 s each on 8 vCPUs (AMD EPYC).", "rev-vdW-DF2 single point of a molecule in our DFT code, with a search for lower electronic states, 4 runs (2 to 9 atoms): 16 to 28 s each on 8 vCPUs (AMD EPYC).", "RPBE single point of a molecule in our DFT code, with a search for lower electronic states, 4 runs (2 to 9 atoms): 9 to 18 s each on 8 vCPUs (AMD EPYC).", "HSE06-D3(BJ) single point of a molecule in our DFT code, with a search for lower electronic states, 3 runs (2 to 5 atoms): 19 to 28 s each on 8 vCPUs (AMD EPYC).", "ωB97M-V single point of a molecule in our DFT code, with a search for lower electronic states, 3 runs (2 to 5 atoms): 60 to 72 s each on 8 vCPUs (AMD EPYC).", "HSE06-D3(BJ) single point of a molecule in our DFT code, with a search for lower electronic states (9 atoms): 21 s on one H200.", "ωB97M-V single point of a molecule in our DFT code, with a search for lower electronic states (9 atoms): 25 s on one H100.", "r²SCAN+rVV10 single point of the bulk crystal in our DFT code, with a search for lower electronic states (6 atoms): 3 s on 16 vCPUs (AMD EPYC).", "rev-vdW-DF2 single point of the bulk crystal in our DFT code, with a search for lower electronic states (6 atoms): 4 s on 16 vCPUs (AMD EPYC).", "RPBE single point of the bulk crystal in our DFT code, with a search for lower electronic states (6 atoms): 3 s on 16 vCPUs (AMD EPYC).", "HSE06-D3(BJ) single point of the bulk crystal in our DFT code, with a search for lower electronic states (6 atoms): 47 s on 16 vCPUs (AMD EPYC).", "ωB97M-V single point of the bulk crystal in our DFT code, with a search for lower electronic states (6 atoms): 15 s on one H200."]}